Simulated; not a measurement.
{"formula": "LaCeCu2O2Te2", "space_group": "P4mm", "property": "refractive index and optical absorption", "method": {"name": "r²SCAN by independent particles, moved to HSE06's gap, without excitons, local fields, phonons or spin–orbit coupling", "program": "our DFT code", "known_error": "We have no test on magnets, and in our tests on 54 other crystals with direct gaps over 1.2 eV, it missed the refractive index measured below the gap by 3% on average."}, "notes": ["Spin–orbit coupling, which is left out, splits a partly filled f shell, and may change the gap and this spectrum markedly.", "The onsets share the error of HSE06's gap. We have no test on such magnets, and in our tests on 44 magnetic insulators of 3d metals HSE06 missed the measured gap by 0.7 eV on average.", "The remaining notes are on the crystal's structure and ground state.", "r²SCAN leaves the 4f electron of trivalent Ce at the Fermi level, which can make an insulator a metal. A partly filled 4f shell has several states in r²SCAN, and a calculation can end in one that is up to 0.1 eV per atom above the lowest.", "Beside the open 4f shell of trivalent Ce, Eu or Yb, the gap in r²SCAN usually opens at the 4f levels, and was 4 to 8 times too narrow in our tests on five oxides.", "r²SCAN can choose the wrong magnetic order, or give one to a crystal that really has none."], "caution": "Some of these results are doubtful; see the notes after them.", "values": {"refractive_index_at_long_wavelengths": 2.64, "electronic_permittivity": 6.96, "refractive_index_at_589_nm": 2.85, "refractive_index_at_589_nm_by_polarisation": {"across c": 2.86, "along c": 2.82}, "birefringence_at_long_wavelengths": 0.046, "birefringence_at_589_nm": 0.064, "abbe_number": null, "onset_of_direct_absorption_at_1_per_μm_eV": 2.17, "onset_above_band_gap_eV": 0.02, "onset_of_direct_absorption_at_10_per_μm_eV": 3.52, "direct_absorption_at_589_nm_per_μm": 0, "efficiency_of_an_ideal_solar_cell_0.5_μm_thick_by_direct_absorption_percent": 12.8}, "structure": {"cell": {"a": 4.15, "c": 9.378}, "sites": [["La", "1a", 0, 0, 0], ["Ce", "1b", 0.5, 0.5, 0.2526], ["Cu", "2c", 0.5, 0, 0.6247], ["O", "2c", 0.5, 0, 0.1284], ["Te", "1a", 0, 0, 0.4506], ["Te", "1b", 0.5, 0.5, 0.8003]], "relaxed_in": "r²SCAN", "starting_structure": "a calculated one from the Open Quantum Materials Database"}, "ground_state": {"method": "r²SCAN", "program": "our DFT code", "energy_above_hull_meV_per_atom": 22, "magnetic_order": "antiferromagnetic", "kind_of_order_is_decided_in_this_method": false}, "repeats": [{"of": "an absorption spectrum", "report": ["Where the record gives no value, any figure that this repeat has for it isn't a value either.", "Optical spectrum by independent particles, in VASP with r²SCAN, on the structure that r²SCAN relaxed in our DFT code, without excitons, local fields, phonons or spin–orbit coupling. It takes from our DFT code what the highest bands add to ε₁. VASP's own direct gap at our DFT code's k-point is 0.96 eV, against 0.65 in our DFT code. VASP's spectrum is moved to the first run's gaps in HSE06, which weren't repeated here.", "It gives: Kane energy of the transition across the least direct gap, 0.00 eV; photon energy at which absorption reaches 1 per μm, 2.50 eV; height of the onset of absorption above the band gap, 0.35 eV; absorption coefficient at 589 nm, 0.00 per μm; spread of the onset of absorption between polarisations, 0.11 eV; refractive index at 589 nm, 2.88; birefringence at 589 nm, 0.105; electronic permittivity by independent particles, 7.14; long-wave birefringence by independent particles, 0.065; limiting solar efficiency of a film 500 nm thick, 12.1%.", "The order of its spins splits polarisations that the printed crystal makes alike, so we don't rely on its spread of the onsets."]}], "notes_on_the_results": {"notes": ["Every transition is moved up by 1.51 eV, which makes the least direct gap 2.15 eV, as in HSE06. That is also its band gap.", "The transition across r²SCAN's least direct gap is forbidden or nearly so: its Kane energy 2|p|²/m is under 0.01 eV. The first transition at that point whose mean Kane energy is 1 eV or more lies 2.48 eV higher.", "Some polarisation reaches 1 per μm at 2.15 eV, but from 2.48 to 2.74 eV none does, and only at 2.83 eV do they all. By axis, it is first reached at 2.20 eV across c and 2.15 eV along c. In between, the strongest absorption falls back to 0.01 per μm, at 2.66 eV.", "Up to 9 eV, the mean ε₂, smoothed by 0.1 eV, has peaks of 0.33 at 2.3 eV, 10 at 5.0 eV and 9.9 at 7.8 eV.", "The mean index rises by 0.1106 from 656 to 486 nm, for an Abbe number of 16.8, which doesn't count, since the crystal absorbs at or near those wavelengths.", "Sunlight (AM1.5G) offers 11.5 mA/cm² above the band gap of 2.15 eV, of which a film 500 nm thick on a mirror, with no reflection at its front, absorbs 7.6. With only the radiative loss of a perfect absorber with that gap, a film's efficiency would be 12.8%. That is as uncertain as the absorption near the edge.", "The shift exceeds the gap that it corrects, so the strength of the absorption near the edge is uncertain. Where that absorption is strong, the index is uncertain too, even at long wavelengths. In a magnet one shift for all transitions is crude, and those within an ion's own shell, which colour many such crystals, are missing. If p, d or f levels of Te form a band edge, spin–orbit coupling mixes them, which can brighten a weak or forbidden transition, though not one that parity forbids, and can shrink the spread between polarisations. r²SCAN misplaces the f levels of La and Ce, so the transitions from or to them are unreliable.", "The order of its spins splits polarisations that the given structure makes alike, so the spread of the onsets is unsure, and the birefringence may owe something to that order.", "A weaker band lies below the main absorption, and the onset at 1 per μm may be either's.", "The remaining notes are on the crystal's structure and ground state.", "The magnetic order is undecided, since the states that were compared may fill their orbitals differently."]}, "run_times": {"this_property": ["Our DFT code, HSE06 single point with band energies (16 atoms, 45 k-points, bands at 7 k-points, spin-polarised): 18 min on 16 vCPUs (Intel Xeon).", "Our DFT code, r²SCAN single point with independent-particle optics, 2 runs (16 atoms, 200 k-points, spin-polarised): 2.8 min (1 k-point for the optics, 71 empty bands) and 27 min (111 empty bands, k·p interpolation between the k-points) on 16 vCPUs (Intel Xeon).", "Together these used 13 vCPU-hours."]}}